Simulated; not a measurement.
{"formula": "LiCrN2", "space_group": "Pna2_1", "property": "magnetic ground state among collinear orders", "method": {"name": "r²SCAN", "program": "dft", "known_error": "On metals of V to Ni other than oxides and halides in our tests, it told rightly whether a magnet has a net moment or is an antiferromagnet in 82 of 96, made strong magnets' net moments 14% too large on average, and gave moments to 13 of 22 that have no magnetic order. Its competing phases and elements may have used any of our builds. Put on one zero, their energies agreed within 0.13 meV per atom in nine of ten, but about one magnetic run in fifty ended in another state."}, "notes": ["The moments are spins alone, and a site's is that within a sphere whose radius is about 0.4 of its atom's shortest bond.", "A label such as N1 counts that element's sites, in the structure's order.", "The polarisation is averaged over about 0.1 eV.", "r²SCAN can give a metal moments that are too large, or that the real one lacks, and can choose the wrong order."], "caution": "Some of these results are doubtful; see the notes after them.", "structure": {"cell": {"a": 5.36, "b": 6.469, "c": 5.054}, "sites": [["Li", "4a", 0.0833, 0.1233, 0], ["Cr", "4a", 0.0739, 0.6256, 0.0118], ["N", "4a", 0.0517, 0.5958, 0.3591], ["N", "4a", 0.1069, 0.1554, 0.4229]], "relaxed_in": "r²SCAN", "starting_structure": "a calculated one from the Alexandria database"}, "values": {"magnetic_order": "ferromagnetic", "kind_of_order_is_decided_in_this_method": true, "net_moment_μB_per_formula_unit": 1.0, "magnetisation_T": 0.27, "site_moments_μB": {"Cr": 1.01, "N1": -0.12, "N2": -0.12}, "spin_polarisation_at_fermi_level_percent": 100, "whole_band_gap_of_the_insulating_spin_eV": 2.06, "list_of_orders": [{"order": "parallel spins", "energy_meV_per_magnetic_atom": 0}, {"order": "spins opposed in half of the Cr–Cr pairs at 3.11 Å, none at 3.13 Å and half at 5.52 Å", "energy_meV_per_magnetic_atom": 65}, {"order": "spins opposed in none of the Cr–Cr pairs at 3.11 Å, half at 3.13 Å and none at 5.52 Å", "energy_meV_per_magnetic_atom": 73}, {"order": "spins opposed in none of the Cr–Cr pairs at 3.11 Å, half at 3.13 Å and all at 5.52 Å", "energy_meV_per_magnetic_atom": 75}, {"order": "spins opposed in all of the Cr–Cr pairs at 3.11 Å, none at 3.13 Å and all at 5.52 Å (0.6 μB on Cr)", "energy_meV_per_magnetic_atom": 142}]}, "ground_state": {"method": "r²SCAN", "program": "dft", "energy_above_hull_meV_per_atom": 119}, "notes_on_the_results": {"notes": ["By their coarse meshes of k-points, the list's energies can be several meV off.", "This is the lowest state found from 19 collinear starts. The list's distances and energies, per Cr, are from rougher runs with fewer k-points, on the structure relaxed from parallel spins. With the two compared states relaxed and with the full k-points, the best other state lies 57 meV per Cr higher. The list leaves out further states, from +112 up.", "It is a half-metal, with its gap in the minority spin.", "Without a U, r²SCAN may turn an insulating nitride with moments into a metal: in our tests HSE06 opened a gap of over 0.3 eV in 12 of 40 such metals."]}}